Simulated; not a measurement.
{"formula": "Ac2MnIrO8", "space_group": "P-1", "property": "relaxed structure and formation energy", "method": {"name": "r²SCAN+U (U = 1.7 eV on Mn)", "program": "The DFT code, and the DFT code for spin–orbit coupling, in r²SCAN's locally collinear form", "known_error": "On oxides and halides with a U in our tests, it missed measured formation enthalpies by 0.03 eV per atom and volumes by 1% on average."}, "notes": ["A learned potential took the relaxation's first steps, and DFT finished it. No distortion of lower symmetry was looked for, except any that an order of spins or orbitals brings, so the crystal may be unstable against one.", "The values with spin–orbit coupling rest on a further run, with no atom moved and the spins started along c. All the others leave it out.", "The hull is built from a list of measured and predicted phases of these elements, in the same method. Most of those were relaxed by a learned potential and then loosely by DFT, which in a few left the potential's cell as it was.", "The energies of the metals with a U, and of O₂, F₂ and Cl₂, each have a shift that is fitted to measured formation enthalpies.", "A label such as O1 counts that element's sites, in the structure's order.", "The formation energy is relative to Mn's fitted energy, fcc Ac, fcc Ir and O₂'s fitted energy.", "Our list of phases has no other structure of this formula, so none was compared.", "Actinium has no stable isotope, so this crystal is radioactive.", "Its gap is called direct or indirect in the zone of the magnetic cell, which is twice as large as the crystal's primitive cell and folds its bands.", "Its two gaps alone don't show whether spin–orbit coupling has inverted the bands.", "The magnetic orders were compared without spin–orbit coupling, which is strong on Ir, and can change which is lowest.", "r²SCAN+U can choose the wrong magnetic order, or give one to a crystal that really has none."], "caution": "Some of these results are doubtful; see the notes after them.", "values": {"formation_energy_eV_per_atom": -2.341, "energy_above_hull_meV_per_atom": 67, "band_gap_eV": 0.15, "gap_is_direct": true, "least_direct_gap_eV": 0.15, "density_g_per_cm3": 7.81, "volume_Å3_per_atom": 14.69, "magnetic_order": "antiferromagnetic", "kind_of_order_is_decided_in_this_method": false, "net_moment_μB_per_formula_unit": 0.0, "formation_energy_with_spin_orbit_eV_per_atom": -2.35, "band_gap_with_spin_orbit_eV": 0.42, "dimensions_of_bonding": 3, "is_polar": false, "nearest_neighbours_Å": {"Ir–O": 1.85, "Mn–O": 1.91, "Ac–O": 2.46}, "neighbours": {"Mn": "6 O (4 at 1.91 and 2 at 1.92 Å) [MnO₆ octahedron, angles 82 to 98°]", "Ac": "8 O at 2.46 to 2.93 Å", "Ir": "6 O (2 at 1.85, 2 at 1.94 and 2 at 2.03 Å) [IrO₆ octahedron, angles 79 to 101°]", "O1": "1 Mn at 1.91 Å and 3 Ac (1 at 2.46, 1 at 2.55 and 1 at 2.93 Å)", "O2": "1 Mn at 1.91 Å, 1 Ir at 1.94 Å (Mn–O–Ir 101°) and 1 Ac at 2.57 Å", "O3": "1 Mn at 1.92 Å, 1 Ir at 2.03 Å (Mn–O–Ir 98°) and 2 Ac at 2.61 and 2.67 Å", "O4": "1 Ir at 1.85 Å and 2 Ac at 2.52 and 2.57 Å"}, "shortest_distances_of_other_pairs_Å": {"Mn–Ir": 2.97, "Mn–Ac": 3.28, "Ac–Ir": 3.6, "Ac–Ac": 3.91}, "lowest_mixture_of_other_formulas": [{"formula": "Ac2IrO6", "space_group": "P2_1/c", "share_of_atoms": 0.5, "formation_energy_eV_per_atom": -2.58, "structure_is_from": "Alexandria"}, {"formula": "Ac4Mn6O19", "space_group": "I23", "share_of_atoms": 0.403, "formation_energy_eV_per_atom": -2.558, "structure_is_by_analogy": true}, {"formula": "IrO2", "space_group": "P4_2/mnm", "share_of_atoms": 0.083, "formation_energy_eV_per_atom": -1.048, "structure_is_from": "the Materials Project"}, {"formula": "O2", "share_of_atoms": 0.014}], "energy_above_that_mixture_meV_per_atom": 67}, "structure": {"cell": {"a": 5.249, "b": 5.949, "c": 6.306, "alpha": 77.66, "beta": 68.28, "gamma": 76.9}, "sites": [["Mn", "1a", 0, 0, 0], ["Ac", "2i", 0.3685, 0.8232, 0.3436], ["Ir", "1c", 0, 0.5, 0], ["O", "2i", 0.1968, 0.0383, 0.6754], ["O", "2i", 0.2105, 0.7003, 0.0518], ["O", "2i", 0.2263, 0.1805, 0.0508], ["O", "2i", 0.2256, 0.5199, 0.6927]], "relaxed_in": "r²SCAN+U (U = 1.7 eV on Mn)", "before_relaxation": {"source": "a calculated one from the Alexandria database", "space_group": "P-1", "cell": {"a": 5.279, "b": 6.033, "c": 6.329, "alpha": 77.54, "beta": 68.62, "gamma": 76.68}, "sites": [["Mn", "1a", 0, 0, 0], ["Ac", "2i", 0.3718, 0.8225, 0.3444], ["Ir", "1c", 0, 0.5, 0], ["O", "2i", 0.1995, 0.037, 0.6724], ["O", "2i", 0.2085, 0.6975, 0.0586], ["O", "2i", 0.2292, 0.1801, 0.0524], ["O", "2i", 0.2316, 0.5216, 0.6912]]}}, "notes_on_the_results": {"notes": ["Through its 6 O, Mn shares faces with 2 Ac, edges with 2 Ac and 2 Ir, and corners with 2 Ac. Through its 8 O, Ac shares a face with 1 Mn, edges with 1 Mn, 4 Ac and 1 Ir, and corners with 1 Mn, 2 Ac and 3 Ir. Through its 6 O, Ir shares edges with 2 Mn and 2 Ac, and corners with 6 Ac.", "The magnetic order is undecided, since the lowest states are too close to rank with confidence.", "Occupations of the d shells' natural orbitals, out of 1 for each spin, with U = 1.7 eV on Mn: Mn, majority 0.99 × 3, 0.52, 0.47 and minority 0.34, 0.32, 0.14, 0.13, 0.09.", "The electrons with a U may settle in several states, and this is the lowest that a search found in this cell.", "The crystal has moments on Ir, which has no U, and in our tests on such compounds so narrow a gap in r²SCAN+U was typically a seventh of HSE06's.", "That build's U acts on slightly different orbitals, and its runs started from the ground state's moments, but not from its filling of the orbitals. The two runs' gaps are 0.42 eV with the coupling and 0.16 eV without it. The gap with the coupling is given as it stands, so its difference from the ground state's own gap includes the change of PAW data. With the coupling, single spins ended up to 20° from their starting order and axis, so its changes include that. The spins' common axis was held where it started, and another may be lower in energy.", "With spin–orbit coupling, Ir's spin density can point many ways within each atom, and r²SCAN has no unique form for that. The run with it takes the locally collinear form, which follows the spin's direction at each point. The gap and Ir's spin can depend strongly on that choice, and on the code. The projected form, which is the DFT code's default and takes only the spin along one axis, tends to give narrower gaps, and the multicollinear form wider ones. None is known to be the most accurate. We haven't tested this form's energies or densities of states against another code."]}, "run_times": {"relaxation_and_ground_state": ["The learned potential PET-OMat, first guess at the structure, which DFT may not use (12 atoms): 11 s on 4 vCPUs (AMD EPYC).", "r²SCAN+U single point, 7 runs (12 atoms): from 41 s (80 k-points, light settings) to 1.8 min (60 k-points, spin-polarised) on 4 vCPUs (Intel Xeon), summing to 9.3 min.", "r²SCAN+U single point, 30 runs (spin-polarised): from 9 s (24 atoms, 18 k-points, light settings) to 4.0 min (24 atoms, 280 k-points) on 16 vCPUs, summing to 22 min.", "r²SCAN+U search for the lowest filling of the orbitals, 2 runs (spin-polarised, light settings): 41 s (12 atoms, 18 k-points) and 68 s (24 atoms, 12 k-points) on 4 vCPUs (Intel Xeon).", "r²SCAN+U relaxation, 4 runs (spin-polarised): from 52 s (12 atoms, 240 k-points, 2 steps) to 5.0 min (24 atoms, 72 k-points, 7 steps) on 16 vCPUs, summing to 9.8 min.", "r²SCAN+U single point with band energies, 3 runs (24 atoms, 280 k-points, spin-polarised): from 3.2 min (bands at 15 k-points) to 6.0 min (bands at 196 k-points) on 16 vCPUs (Intel Xeon), summing to 13 min.", "r²SCAN+U single point with band energies (24 atoms, 36 k-points, bands at 14 k-points, spin-polarised): 41 s on 16 vCPUs (Intel Xeon).", "r²SCAN+U+SOC single point with band energies (24 atoms, 36 k-points, bands at 14 k-points, with a search for the band edges over many further k-points): 2.2 min on 16 vCPUs (Intel Xeon).", "Together these used 13 vCPU-hours."]}}